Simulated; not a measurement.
{"formula": "Zn2MoO4(TeO3)", "space_group": "P2_1", "property": "a calculation that gave no result", "of": "the paramagnet's gap, local moments and mass enhancement, from its d electrons' repulsion", "method": {"name": "DFT+DMFT, starting from the crystal as relaxed in r²SCAN", "program": "Quantum ESPRESSO 7.5", "settings": {"double_counting": "following", "kelvin": 600, "anion_u": true}, "in_general": "Dynamical mean-field theory solves open d shells' density–density repulsion by quantum Monte Carlo, without magnetic order, spin–orbit coupling or correlations between atoms. It starts from DFT, with a fixed U lowering anions' p levels. U is from linear response (±0.5 eV), and J 70% of the atom's. Gaps are mostly within 1 eV of measurement (Fe₂O₃'s is nearly doubled), γ within about threefold. Some Mott insulators stay metallic. Its bands are r²SCAN's, or PBEsol's if that loop fails, lets a d count run away or loses a high spin. In our tests its gaps on r²SCAN's and PBEsol's bands differed by up to about 0.8 eV, either way. On r²SCAN's its γ was lower in 9 of 10 metals, typically by 15%, and so further below measurement in 8. On r²SCAN's bands over a third of the high-spin oxides of Mn, Fe and Co didn't settle, and so got no values. On PBEsol's, the fluoride MnF₂'s gap is 2 to 4 eV too narrow. Quantum ESPRESSO gives the bands and U. TRIQS gives the orbitals and lattice sums, and w2dynamics the Monte Carlo, which TRIQS repeats. Our own scripts run the loop, fit the self-energy, and derive gaps, masses and γ."}, "notes": ["Its times may leave out other runs that it had begun."], "structure": {"cell": {"a": 5.163, "b": 8.43, "c": 7.267, "beta": 99.53}, "sites": [["Zn", "2a", 0.0233, 0, 0.2616], ["Zn", "2a", 0.4476, 0.176, 0.9859], ["Mo", "2a", 0.4227, 0.67, 0.4832], ["Te", "2a", 0.0141, 0.8886, 0.8574], ["O", "2a", 0.1882, 0.346, 0.954], ["O", "2a", 0.2057, 0.6972, 0.8689], ["O", "2a", 0.2212, 0.5204, 0.5522], ["O", "2a", 0.2454, 0.8484, 0.4473], ["O", "2a", 0.2522, 0.9891, 0.0487], ["O", "2a", 0.2872, 0.1935, 0.3453], ["O", "2a", 0.4966, 0.1096, 0.7337]], "relaxed_in": "r²SCAN", "starting_structure": "a measured one from the Crystallography Open Database"}, "notes_on_the_results": {"notes": ["In PBEsol without spin, the d shell of Mo has under 0.25 states in the nearest 1.5 eV of the filled bands or of the empty ones. That is this method's cut-off, so it finds no open shell to correlate."]}, "run_times": {"this_calculation": ["Quantum ESPRESSO, PBEsol ground state with its orbital projections (22 atoms): 55 s on 16 vCPUs (AMD EPYC)."]}}